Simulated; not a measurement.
{"formula": "CdV2O6", "space_group": "C2/m", "property": "point defect", "of": {"defect": "interstitial H"}, "method": {"name": "DD-RSH-CAM supercell at one k-point, with the atoms held where r²SCAN left them after a search in PBEsol, and corrected for its size", "program": "VASP 6.6.1, with our DFT code for the band gap and the permittivities, and pydefect 0.10.1 for the correction"}, "notes": ["Charges from +1 to −1 were calculated, in a supercell of 72 atoms whose images lie 9.9 Å apart. There, at one mean-value k-point, away from Γ, VASP relaxed eleven defect structures with PBEsol, and then, with r²SCAN, the best at each charge that the defect held. A relaxation stops, often at its first step in the second functional, once it is predicted to gain under 4 meV more in the first or 8 meV in the second, and that gain is counted. One that runs out of steps may have up to 50 meV left. The size correction (after Kumagai and Oba) uses a static permittivity of 9 to 27 by axis.", "VASP then ran DD-RSH-CAM on three of the defect's structures and on the perfect cell, with the atoms held. Those are the states that were stable in r²SCAN or might become so, and the hybrid hasn't tested any other charge. The valence-band top is the perfect cell's highest level, moved by r²SCAN's step from its k-point to the true top, and the gap of 4.7 eV is DD-RSH-CAM's by our DFT code. DD-RSH-CAM's share of exact exchange falls from 100% at short range to 19% at long range, which is the inverse of the crystal's electronic permittivity, and is half way between at 0.3 Å. Where a band edge is made of d levels whose shell isn't full, DD-RSH-CAM's gap can be far too wide: by 1 to 3 eV in the monoxides from MnO to NiO (Liu et al., 2020, J. Phys.: Condens. Matter 32, 015502). In our tests it is 0.7 eV too wide in TiO₂, whose shell is empty, and in LiCoO₂, whose cobalt has no moment, it is 6.5 eV where HSE06 gives 4.2.", "Only its likeliest places were calculated, so a lower one may have been missed. Only the nearest neighbours are listed, so longer bonds may be left out.", "The remaining notes are on the crystal's structure and ground state.", "In our tests on thirteen oxides of pentavalent V, the gap in r²SCAN was from 13% narrower than the measured one to 30% wider, and more often wider."], "caution": "Some of these results are doubtful; see the notes after them.", "structure": {"cell": {"a": 9.403, "b": 3.538, "c": 6.979, "beta": 112.48}, "sites": [["Cd", "2a", 0, 0, 0], ["V", "4i", 0.1863, 0, 0.6398], ["O", "4i", 0.0298, 0, 0.6976], ["O", "4i", 0.3051, 0, 0.4361], ["O", "4i", 0.3338, 0, 0.8706]], "relaxed_in": "r²SCAN", "starting_structure": "a measured one from the Crystallography Open Database"}, "values": {"host_band_gap_eV": 4.69, "stable_charges": [1, 0], "transition_levels": [{"charges": "+1/0", "above_valence_band_eV": 2.0, "below_conduction_band_eV": 2.68}]}, "ground_state": {"method": "r²SCAN", "program": "our DFT code", "energy_above_hull_meV_per_atom": 0, "magnetic_order": "none"}, "notes_on_the_results": {"notes": ["As the Fermi level rises through the gap, the defect's charge goes from +1 to 0. (+1/0) lies 2.00 eV above the valence-band top and 2.68 eV below the conduction-band bottom. No negative state was found to be stable in the gap.", "Counting from the valence-band top, the study from r²SCAN's energies, in HSE06's gap of 3.7 eV, has (+1/0) at 2.44 eV. That puts (+1/0) 1.25 eV below HSE06's conduction-band bottom.", "At a charge of +1, it has 1 O at 0.97 Å. At a charge of 0, with one unpaired electron and 84% of the atoms' spin on one V, it has 1 O at 0.99 Å.", "At a charge of 0, DD-RSH-CAM leaves a force of 1.3 eV/Å, net of any in the perfect cell, on an atom, so that state might gain up to some tenths of an eV by relaxing.", "Another form of this crystal is 1 meV per atom lower, so this one may be unstable to a distortion that this supercell can't hold."], "on_the_method": {"known_error": "This sort of defect wasn't checked systematically, but donors' levels deeper than 0.1 eV were 0.4 eV from measured ones on average, and anion vacancies' 0.2 eV."}}, "run_times": {"this_property": ["Our DFT code, r²SCAN DFPT permittivity and Born charges with their ground state (9 atoms, 144 k-points, further k-points of its own for the field's response): 10 s on 16 vCPUs (AMD EPYC).", "Our DFT code, RPA@r²SCAN dielectric matrix at one q-point with its ground state (9 atoms, 9 k-points, 963 empty bands, 150 eV screening cutoff): 12 s on 16 vCPUs (Intel Xeon).", "Our DFT code, DD-RSH-CAM single point (9 atoms, 100 k-points): 43 s on 16 vCPUs (AMD EPYC).", "Our DFT code, DD-RSH-CAM's screened stand-in single point with band energies (9 atoms, 100 k-points, bands at 6 k-points): 46 s on 16 vCPUs (AMD EPYC).", "Our DFT code, r²SCAN single point (9 atoms, 100 k-points): 6 s on 4 vCPUs (Intel Xeon 6975P-C).", "Our DFT code, HSE06 single point with band energies (9 atoms, 100 k-points, bands at 6 k-points): 36 s on 16 vCPUs (AMD EPYC).", "Our DFT code, r²SCAN single point with band energies (9 atoms, 225 k-points, bands at 4 k-points): 15 s on 4 vCPUs (Intel Xeon Platinum 8259CL).", "Our DFT code, r²SCAN DFPT Γ-point phonons, permittivity and Born charges with their ground state (9 atoms, 144 k-points, further k-points of its own for the field's response): 14 s on 16 vCPUs (AMD EPYC).", "pydefect, finite-size charge corrections, 13 runs: 2 to 3 s each on 4 vCPUs, summing to 27 s.", "Its runs, timed or not, include those on the perfect crystal, and the semilocal search for the defect's structures."]}}